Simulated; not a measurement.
{"formula": "LaNiAl4", "space_group": "Pmma", "property": "electric field gradients and quadrupole couplings", "method": {"name": "r²SCAN", "program": "our DFT code", "known_error": "In our tests on 74 crystals, 83 quadrupole couplings of various elements lay typically 10% from the measured ones, and within 25% four times in five, though small ones can be far off."}, "notes": ["The gradients are for atoms at rest. Vzz is the tensor's principal value of largest size. A coupling is the size of eQVzz/h, for the isotope's tabulated quadrupole moment Q (Stone, IAEA, INDC(NDS)-0833, 2021). A site's number counts its element's sites in the structure's order.", "The gradient at Ni is less sure than the known error says. In our repeats of gradients over 0.3 × 10²¹ V/m² that passed our other checks, our DFT code's and VASP's sizes differed by over a quarter at 17 of 48 sites of Ni and 12 of 44 of Ir, against 4% of all others."], "caution": "Some of these results are doubtful; see the notes after them.", "values": {"sites": {"La": {"Vzz_1e21_V_per_m2": 7.17, "asymmetry": 0.3, "isotope": "139La", "quadrupole_coupling_size_MHz": 35.7, "highest_NQR_line_MHz": 7.59}, "Ni": {"Vzz_1e21_V_per_m2": 1.87, "asymmetry": 0.13, "isotope": "61Ni", "quadrupole_coupling_size_MHz": 7.32, "highest_NQR_line_MHz": 3.67}, "Al1": {"Vzz_1e21_V_per_m2": -3.71, "asymmetry": 0.12, "Vzz_axis": "towards a neighbouring Ni", "isotope": "27Al", "quadrupole_coupling_size_MHz": 13.2, "highest_NQR_line_MHz": 3.94}, "Al2": {"Vzz_1e21_V_per_m2": 1.54, "asymmetry": 0.05, "Vzz_axis": "along a", "isotope": "27Al", "quadrupole_coupling_size_MHz": 5.46, "highest_NQR_line_MHz": 1.64}, "Al3": {"Vzz_1e21_V_per_m2": 1.09, "asymmetry": 0.54, "Vzz_axis": "at 79° to its shortest bond (to Ni)", "isotope": "27Al", "quadrupole_coupling_size_MHz": 3.87, "highest_NQR_line_MHz": 1.1}}}, "structure": {"cell": {"a": 7.722, "b": 4.01, "c": 7.107}, "sites": [["La", "2e", 0.25, 0, 0.3846], ["Ni", "2e", 0.25, 0, 0.8235], ["Al", "2a", 0, 0, 0], ["Al", "2f", 0.25, 0.5, 0.0465], ["Al", "4j", 0.0735, 0.5, 0.7104]], "relaxed_in": "r²SCAN", "starting_structure": "a calculated one from the Alexandria database"}, "ground_state": {"method": "r²SCAN", "program": "our DFT code", "energy_above_hull_meV_per_atom": 79, "magnetic_order": "none"}, "notes_on_the_results": {"notes": ["By Löwdin's projections, Al1's p orbital along the axis of Vzz holds 0.83 electrons, and the two across it 0.68 each on average; Al2's p orbital along the axis of Vzz holds 0.68 electrons, and the two across it 0.77 each on average; Al3's p orbital along the axis of Vzz holds 0.70 electrons, and the two across it 0.76 each on average. These counts move charge from anions to cations, so they compare only between sites with like neighbours, and to about 0.03 electron. In our tests an imbalance of under 0.2 electron followed the gradient poorly.", "At La and Ni, a coarser mesh of k-points may change the gradient by up to a quarter, or by 0.04 × 10²¹ V/m² where it is small.", "The remaining notes are on the crystal's structure and ground state.", "Another structure of this formula, one built by analogy with a form of PrNiAl₄, in space group Cmcm, lies 46 meV per atom below the crystal."]}, "run_times": {"this_property": ["Our DFT code, r²SCAN single point with electric field gradients (12 atoms, 896 k-points): 24 s on 16 vCPUs (Intel Xeon).", "Our DFT code, r²SCAN single point with electric field gradients (12 atoms, 384 k-points): 38 s on 4 vCPUs (Intel Xeon).", "Our DFT code, r²SCAN single point (12 atoms, 400 k-points): 43 s on 4 vCPUs (Intel Xeon).", "Together these used 12 vCPU-minutes."]}}